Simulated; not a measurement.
{"formula": "RbAgAl2Br8", "space_group": "P-3", "property": "refractive index and optical absorption", "method": {"name": "r²SCAN+rVV10 by independent particles, moved to HSE06's gap, without excitons, local fields, phonons or spin–orbit coupling", "program": "dft", "known_error": "In our tests on 54 crystals with direct gaps over 1.2 eV, it missed the refractive index measured below the gap by 3% on average, while Abbe numbers were about a quarter too high, and absorption near the edge was often only half the measured."}, "notes": ["The onsets rest on HSE06's gap, which is too narrow in such halides, and leave out excitons, which lower a real edge and so take back part of that error. In our tests on five, that gap lay from 1.5 eV under the measured edge of absorption to 0.3 above it.", "The remaining notes are on the crystal's structure and ground state.", "r²SCAN+rVV10 puts Cu's and Ag's filled d levels too high, so such a compound's gap is typically 1 to 2 eV too narrow, and can close."], "structure": {"cell": {"a": 6.674, "c": 9.623}, "sites": [["Rb", "1a", 0, 0, 0], ["Ag", "1b", 0, 0, 0.5], ["Al", "2d", "1/3", "2/3", 0.248], ["Br", "2d", "1/3", "2/3", 0.0085], ["Br", "6g", -0.0002, 0.3398, 0.3212]], "relaxed_in": "r²SCAN+rVV10", "starting_structure": "a calculated one from the Alexandria database"}, "values": {"refractive_index_at_long_wavelengths": 1.81, "electronic_permittivity": 3.27, "refractive_index_at_589_nm": 1.84, "birefringence_at_long_wavelengths": 0.005, "birefringence_at_589_nm": 0.005, "abbe_number": 34, "onset_of_direct_absorption_at_1_per_μm_eV": 5.27, "onset_above_band_gap_eV": 0.82, "onset_of_direct_absorption_at_10_per_μm_eV": 5.93, "direct_absorption_at_589_nm_per_μm": 0, "efficiency_of_an_ideal_solar_cell_0.5_μm_thick_by_direct_absorption_percent": 0.0}, "ground_state": {"method": "r²SCAN+rVV10", "program": "dft", "energy_above_hull_meV_per_atom": 0, "magnetic_order": "none"}, "notes_on_the_results": {"notes": ["Every transition is moved up by 0.79 eV, which makes the least direct gap 4.55 eV, as in HSE06. The band gap in HSE06 is 4.45 eV, and without phonons nothing is absorbed between the two.", "The transition across r²SCAN+rVV10's least direct gap, at Γ, is forbidden or nearly so: its Kane energy 2|p|²/m is under 0.01 eV. The first transition at that point whose mean Kane energy is 1 eV or more lies 0.89 eV higher.", "Direct absorption that is under 1 per μm, but can still matter in a thick piece, begins at the least direct gap of 4.55 eV.", "Some polarisation reaches 1 per μm at 5.27 eV, and at 5.49 eV all of them do, a spread of 0.22 eV. By axis, it is first reached at 5.27 eV across c and 5.49 eV along c.", "Up to 12 eV, the mean ε₂, smoothed by 0.1 eV, has peaks of 2.8 at 6.4 eV, 4.8 at 8.4 eV and 5.1 at 9.6 eV."]}, "run_times": {"this_property": ["HSE06 single point with band energies (12 atoms, 18 k-points, bands at 2 k-points): 15 s on 16 vCPUs (Intel Xeon).", "r²SCAN+rVV10 single point with independent-particle optics (12 atoms, 48 k-points, 110 bands, k·p interpolation between the k-points): 67 s on 4 vCPUs (Intel Xeon).", "r²SCAN+rVV10 single point with independent-particle optics (12 atoms, 48 k-points, 1 k-point for the optics, 32 empty bands): 19 s on 4 vCPUs (Intel Xeon).", "Together these used 9.7 vCPU-minutes."]}}